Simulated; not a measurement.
{"material": "amorphous Nd₀.₇Ti₀.₃O₁.₆₅ on GaN", "family": "amorphous insulators on GaN and silicon carbide", "design": {"channel": "GaN", "host": "Nd", "guest": "Ti", "share": 0.3, "nitrogen": 0}, "what": "one periodic stack of amorphous Nd₀.₇Ti₀.₃O₁.₆₅ and GaN(0001), with two interfaces", "formula": "Ga120Nd28Ti12H18N120O75", "method": "Quenched from the melt with the learned potential PET-MAD, and partly relaxed in r²SCAN (our DFT code) with the channel's inner planes held. The barriers use this stack's line-up, HSE06 edges for the channel, and dielectric-dependent PBE0 edges for the vibrating glass. The channel is two mirrored halves, whose backs are capped with hydrogen and face each other across a gap.", "check_against_measurements": {"summary": "Barriers for holes were compared with 18 photoemission values from three groups, mostly of simple oxides on GaN. A change of insulator within one group's values was 0.63 eV off, against 1.03 eV for predicting no change, but among the metal oxides alone it was hardly better than predicting no change. Barriers for electrons failed the same check (1.6 eV off, no better than no change), and oxynitrides, the interface's own dipole and the other properties are unchecked.", "properties": {"barrier for holes": {"bar": "missed, with an error in a change of 0.63 eV, where 0.5 was allowed and predicting no change gives 1.03", "least_change_taken_as_resolved": "0.65 eV"}}, "failed": {"barrier for electrons": "an error in a change of 1.63 eV, against a bar of 0.50 and 1.60 for predicting no change"}}, "known_limit": "Against 12 measured cases on GaN and SiC, ten of this method's conduction edges were within about 0.8 eV, as often high as low. MgO's was about 3 eV too low, and that of an oxide of Al and Ti 1.5 eV too high. So a change in the barrier for electrons between insulators was no better than predicting none. Where our DFT code holds a lanthanide's 4f shell in the core, it uses pslibrary's PAW files with an added f projector. That projector was set by agreement with VASP, so a repeat in VASP isn't wholly independent.", "caveats": ["The learned potential treated Nd as La. DFT has Nd with its 4f shell in the core, so the edges leave out any 4f levels.", "By our own rule, a cell is partly crystallised if its cations' strongest Bragg peak is over half a perfect crystal's. Glassy ones have 0.15 to 0.4 of it, and some lie between.", "The hybrid's gaps of these glasses can miss those of real films by about 2 eV either way. Silica's is 9.9 eV against a measured 8.9 (Afanas'ev and Stesmans, 2000), and MgO's barriers on GaN are 2.3 eV for holes and 0.1 for electrons, against a measured 1.2 and 2.8 (Supardan and colleagues, 2019)."], "quench_ps": 13.8, "partly_crystallised": false, "strongest_bragg_peak_of_the_cations": 0.215, "barriers_ev": {"electrons": 1.811, "holes": 0.325}, "r2scan_gap_at_one_k_point_ev": 1.668, "largest_force_left_ev_angstrom": 0.269, "structure_from_learned_potential": {"lattice_angstrom": [[9.567, 5.524, 0.0], [-9.567, 5.524, 0.0], [0.0, 0.0, 48.651]], "sites_fractional": [["Ga", 0.9976, 0.4907, 0.5775], ["Ga", 0.1758, 0.834, 0.5777], ["Ga", 0.0026, 0.9998, 0.57], ["Ga", 0.1709, 0.3406, 0.574], ["Ga", 0.3361, 0.6685, 0.5696], ["Ga", 0.3383, 0.164, 0.5763], ["Ga", 0.4971, 0.4926, 0.5732], ["Ga", 0.6662, 0.8236, 0.5823], ["Ga", 0.5112, 0.0071, 0.58], ["Ga", 0.6698, 0.3388, 0.5756], ["Ga", 0.8426, 0.6674, 0.5769], ["Ga", 0.8368, 0.1648, 0.5776], ["N", 0.1648, 0.6616, 0.5637], ["N", 0.3414, 0.9994, 0.5641], ["N", 0.1703, 0.1694, 0.5637], ["N", 0.3361, 0.5032, 0.5608], ["N", 0.5069, 0.8361, 0.5657], ["N", 0.4994, 0.3275, 0.5615], ["N", 0.6699, 0.6637, 0.5648], ["N", 0.83, 0.9927, 0.5653], ["N", 0.674, 0.1701, 0.5642], ["N", 0.8402, 0.5024, 0.5627], ["N", 0.0094, 0.8361, 0.5634], ["N", 1.0, 0.3283, 0.5625], ["Ga", 0.1643, 0.6655, 0.5228], ["Ga", 0.335, 0.9999, 0.5239], ["Ga", 0.1689, 0.1682, 0.5224], ["Ga", 0.3338, 0.4997, 0.5211], ["Ga", 0.5034, 0.8365, 0.5237], ["Ga", 0.5003, 0.332, 0.5223], ["Ga", 0.6679, 0.6674, 0.524], ["Ga", 0.8308, 0.999, 0.5234], ["Ga", 0.6673, 0.1673, 0.5239], ["Ga", 0.834, 0.5001, 0.5231], ["Ga", 0.001, 0.8317, 0.5227], ["Ga", 0.9989, 0.3328, 0.5229], ["N", 0.0, 0.5, 0.5102], ["N", 0.1667, 0.8333, 0.5102], ["N", 0.0, 0.0, 0.5102], ["N", 0.1667, 0.3333, 0.5102], ["N", 0.3333, 0.6667, 0.5102], ["N", 0.3333, 0.1667, 0.5102], ["N", 0.5, 0.5, 0.5102], ["N", 0.6667, 0.8333, 0.5102], ["N", 0.5, 0.0, 0.5102], ["N", 0.6667, 0.3333, 0.5102], ["N", 0.8333, 0.6667, 0.5102], ["N", 0.8333, 0.1667, 0.5102], ["Ga", 0.0, 0.5, 0.4699], ["Ga", 0.1667, 0.8333, 0.4699], ["Ga", 0.0, 0.0, 0.4699], ["Ga", 0.1667, 0.3333, 0.4699], ["Ga", 0.3333, 0.6667, 0.4699], ["Ga", 0.3333, 0.1667, 0.4699], ["Ga", 0.5, 0.5, 0.4699], ["Ga", 0.6667, 0.8333, 0.4699], ["Ga", 0.5, 0.0, 0.4699], ["Ga", 0.6667, 0.3333, 0.4699], ["Ga", 0.8333, 0.6667, 0.4699], ["Ga", 0.8333, 0.1667, 0.4699], ["N", 0.1667, 0.6667, 0.4568], ["N", 0.3333, 1.0, 0.4568], ["N", 0.1667, 0.1667, 0.4568], ["N", 0.3333, 0.5, 0.4568], ["N", 0.5, 0.8333, 0.4568], ["N", 0.5, 0.3333, 0.4568], ["N", 0.6667, 0.6667, 0.4568], ["N", 0.8333, 1.0, 0.4568], ["N", 0.6667, 0.1667, 0.4568], ["N", 0.8333, 0.5, 0.4568], ["N", 0.0, 0.8333, 0.4568], ["N", 1.0, 0.3333, 0.4568], ["Ga", 0.1667, 0.6667, 0.4166], ["Ga", 0.3333, 1.0, 0.4166], ["Ga", 0.1667, 0.1667, 0.4166], ["Ga", 0.3333, 0.5, 0.4166], ["Ga", 0.5, 0.8333, 0.4166], ["Ga", 0.5, 0.3333, 0.4166], ["Ga", 0.6667, 0.6667, 0.4166], ["Ga", 0.8333, 1.0, 0.4166], ["Ga", 0.6667, 0.1667, 0.4166], ["Ga", 0.8333, 0.5, 0.4166], ["Ga", 0.0, 0.8333, 0.4166], ["Ga", 1.0, 0.3333, 0.4166], ["N", 0.0, 0.5, 0.4034], ["N", 0.1667, 0.8333, 0.4034], ["N", 0.0, 0.0, 0.4034], ["N", 0.1667, 0.3333, 0.4034], ["N", 0.3333, 0.6667, 0.4034], ["N", 0.3333, 0.1667, 0.4034], ["N", 0.5, 0.5, 0.4034], ["N", 0.6667, 0.8333, 0.4034], ["N", 0.5, 0.0, 0.4034], ["N", 0.6667, 0.3333, 0.4034], ["N", 0.8333, 0.6667, 0.4034], ["N", 0.8333, 0.1667, 0.4034], ["Ga", 0.0, 0.5, 0.3632], ["Ga", 0.1667, 0.8333, 0.3632], ["Ga", 0.0, 0.0, 0.3632], ["Ga", 0.1667, 0.3333, 0.3632], ["Ga", 0.3333, 0.6667, 0.3632], ["Ga", 0.3333, 0.1667, 0.3632], ["Ga", 0.5, 0.5, 0.3632], ["Ga", 0.6667, 0.8333, 0.3632], ["Ga", 0.5, 0.0, 0.3632], ["Ga", 0.6667, 0.3333, 0.3632], ["Ga", 0.8333, 0.6667, 0.3632], ["Ga", 0.8333, 0.1667, 0.3632], ["N", 0.1667, 0.6667, 0.35], ["N", 0.3333, 1.0, 0.35], ["N", 0.1667, 0.1667, 0.35], ["N", 0.3333, 0.5, 0.35], ["N", 0.5, 0.8333, 0.35], ["N", 0.5, 0.3333, 0.35], ["N", 0.6667, 0.6667, 0.35], ["N", 0.8333, 1.0, 0.35], ["N", 0.6667, 0.1667, 0.35], ["N", 0.8333, 0.5, 0.35], ["N", 0.0, 0.8333, 0.35], ["N", 1.0, 0.3333, 0.35], ["H", 0.3333, 1.0, 0.3291], ["H", 0.1667, 0.1667, 0.3291], ["H", 0.3333, 0.5, 0.3291], ["H", 0.5, 0.8333, 0.3291], ["H", 0.6667, 0.6667, 0.3291], ["H", 0.6667, 0.1667, 0.3291], ["H", 0.8333, 0.5, 0.3291], ["H", 0.0, 0.8333, 0.3291], ["H", 1.0, 0.3333, 0.3291], ["Ga", 0.0032, 0.503, 0.0007], ["Ga", 0.1695, 0.8343, 0.9996], ["Ga", 0.0017, 0.0005, 0.0011], ["Ga", 0.1673, 0.3308, 0.9989], ["Ga", 0.3362, 0.6709, 0.9979], ["Ga", 0.331, 0.1632, 0.0011], ["Ga", 0.5026, 0.4959, 0.9983], ["Ga", 0.6631, 0.8346, 0.0005], ["Ga", 0.5016, 0.0063, 0.9979], ["Ga", 0.6767, 0.3365, 0.9996], ["Ga", 0.8352, 0.6689, 0.9999], ["Ga", 0.8328, 0.1626, 0.0095], ["N", 0.17, 0.667, 0.0131], ["N", 0.334, 0.9993, 0.0131], ["N", 0.1672, 0.1681, 0.014], ["N", 0.3344, 0.4995, 0.0112], ["N", 0.4986, 0.838, 0.0129], ["N", 0.5036, 0.3296, 0.0123], ["N", 0.6662, 0.6663, 0.0121], ["N", 0.8343, 0.9967, 0.0148], ["N", 0.668, 0.1674, 0.0141], ["N", 0.8373, 0.504, 0.0136], ["N", 0.0021, 0.8346, 0.0133], ["N", 0.0015, 0.3335, 0.0126], ["Ga", 0.1683, 0.6676, 0.0531], ["Ga", 0.3334, 0.9994, 0.0532], ["Ga", 0.167, 0.1671, 0.0537], ["Ga", 0.3342, 0.5008, 0.0523], ["Ga", 0.4991, 0.834, 0.0529], ["Ga", 0.5005, 0.3332, 0.0529], ["Ga", 0.6665, 0.666, 0.0528], ["Ga", 0.8334, 0.9969, 0.055], ["Ga", 0.6637, 0.1664, 0.0545], ["Ga", 0.8337, 0.5008, 0.0535], ["Ga", 0.0006, 0.833, 0.0534], ["Ga", 0.003, 0.336, 0.0543], ["N", 0.0, 0.5, 0.0665], ["N", 0.1667, 0.8333, 0.0665], ["N", 0.0, 0.0, 0.0665], ["N", 0.1667, 0.3333, 0.0665], ["N", 0.3333, 0.6667, 0.0665], ["N", 0.3333, 0.1667, 0.0665], ["N", 0.5, 0.5, 0.0665], ["N", 0.6667, 0.8333, 0.0665], ["N", 0.5, 0.0, 0.0665], ["N", 0.6667, 0.3333, 0.0665], ["N", 0.8333, 0.6667, 0.0665], ["N", 0.8333, 0.1667, 0.0665], ["Ga", 0.0, 0.5, 0.1068], ["Ga", 0.1667, 0.8333, 0.1068], ["Ga", 0.0, 0.0, 0.1068], ["Ga", 0.1667, 0.3333, 0.1068], ["Ga", 0.3333, 0.6667, 0.1068], ["Ga", 0.3333, 0.1667, 0.1068], ["Ga", 0.5, 0.5, 0.1068], ["Ga", 0.6667, 0.8333, 0.1068], ["Ga", 0.5, 0.0, 0.1068], ["Ga", 0.6667, 0.3333, 0.1068], ["Ga", 0.8333, 0.6667, 0.1068], ["Ga", 0.8333, 0.1667, 0.1068], ["N", 0.1667, 0.6667, 0.1199], ["N", 0.3333, 1.0, 0.1199], ["N", 0.1667, 0.1667, 0.1199], ["N", 0.3333, 0.5, 0.1199], ["N", 0.5, 0.8333, 0.1199], ["N", 0.5, 0.3333, 0.1199], ["N", 0.6667, 0.6667, 0.1199], ["N", 0.8333, 1.0, 0.1199], ["N", 0.6667, 0.1667, 0.1199], ["N", 0.8333, 0.5, 0.1199], ["N", 0.0, 0.8333, 0.1199], ["N", 1.0, 0.3333, 0.1199], ["Ga", 0.1667, 0.6667, 0.1602], ["Ga", 0.3333, 1.0, 0.1602], ["Ga", 0.1667, 0.1667, 0.1602], ["Ga", 0.3333, 0.5, 0.1602], ["Ga", 0.5, 0.8333, 0.1602], ["Ga", 0.5, 0.3333, 0.1602], ["Ga", 0.6667, 0.6667, 0.1602], ["Ga", 0.8333, 1.0, 0.1602], ["Ga", 0.6667, 0.1667, 0.1602], ["Ga", 0.8333, 0.5, 0.1602], ["Ga", 0.0, 0.8333, 0.1602], ["Ga", 1.0, 0.3333, 0.1602], ["N", 0.0, 0.5, 0.1733], ["N", 0.1667, 0.8333, 0.1733], ["N", 0.0, 0.0, 0.1733], ["N", 0.1667, 0.3333, 0.1733], ["N", 0.3333, 0.6667, 0.1733], ["N", 0.3333, 0.1667, 0.1733], ["N", 0.5, 0.5, 0.1733], ["N", 0.6667, 0.8333, 0.1733], ["N", 0.5, 0.0, 0.1733], ["N", 0.6667, 0.3333, 0.1733], ["N", 0.8333, 0.6667, 0.1733], ["N", 0.8333, 0.1667, 0.1733], ["Ga", 0.0, 0.5, 0.2135], ["Ga", 0.1667, 0.8333, 0.2135], ["Ga", 0.0, 0.0, 0.2135], ["Ga", 0.1667, 0.3333, 0.2135], ["Ga", 0.3333, 0.6667, 0.2135], ["Ga", 0.3333, 0.1667, 0.2135], ["Ga", 0.5, 0.5, 0.2135], ["Ga", 0.6667, 0.8333, 0.2135], ["Ga", 0.5, 0.0, 0.2135], ["Ga", 0.6667, 0.3333, 0.2135], ["Ga", 0.8333, 0.6667, 0.2135], ["Ga", 0.8333, 0.1667, 0.2135], ["N", 0.1667, 0.6667, 0.2267], ["N", 0.3333, 1.0, 0.2267], ["N", 0.1667, 0.1667, 0.2267], ["N", 0.3333, 0.5, 0.2267], ["N", 0.5, 0.8333, 0.2267], ["N", 0.5, 0.3333, 0.2267], ["N", 0.6667, 0.6667, 0.2267], ["N", 0.8333, 1.0, 0.2267], ["N", 0.6667, 0.1667, 0.2267], ["N", 0.8333, 0.5, 0.2267], ["N", 0.0, 0.8333, 0.2267], ["N", 1.0, 0.3333, 0.2267], ["H", 0.3333, 1.0, 0.2477], ["H", 0.1667, 0.1667, 0.2477], ["H", 0.3333, 0.5, 0.2477], ["H", 0.5, 0.8333, 0.2477], ["H", 0.6667, 0.6667, 0.2477], ["H", 0.6667, 0.1667, 0.2477], ["H", 0.8333, 0.5, 0.2477], ["H", 0.0, 0.8333, 0.2477], ["H", 1.0, 0.3333, 0.2477], ["Ti", 0.6387, 0.3457, 0.8712], ["Ti", 0.6994, 0.9068, 0.8092], ["O", 0.317, 0.1559, 0.6143], ["O", 0.0659, 0.559, 0.7375], ["Nd", 0.5194, 0.8918, 0.9323], ["O", 0.6554, 0.7944, 0.6195], ["O", 0.5749, 0.7535, 0.8291], ["O", 0.0577, 0.9488, 0.7301], ["Nd", 0.8159, 0.8476, 0.9338], ["Nd", 0.0917, 0.0338, 0.6853], ["Nd", 0.3398, 0.9313, 0.858], ["O", 0.9758, 0.0816, 0.8583], ["Ti", 0.5246, 0.2378, 0.701], ["Nd", 0.8094, 0.6415, 0.8017], ["Nd", 0.0158, 0.3085, 0.732], ["O", 0.0017, 0.6548, 0.9118], ["O", 0.3816, 0.9322, 0.7553], ["O", 0.8593, 0.6803, 0.9615], ["Ti", 0.0265, 0.29, 0.6338], ["O", 0.1413, 0.8349, 0.6751], ["O", 0.6, 0.6537, 0.6754], ["O", 0.355, 0.6813, 0.9602], ["O", 0.684, 0.2774, 0.8015], ["O", 0.2907, 0.2808, 0.9178], ["Nd", 0.277, 0.8118, 0.7128], ["O", 0.5248, 0.9554, 0.8835], ["O", 0.7138, 0.3389, 0.9627], ["O", 0.147, 0.3044, 0.9603], ["O", 0.1079, 0.1837, 0.6449], ["O", 0.5164, 0.0511, 0.9612], ["O", 0.2806, 0.0611, 0.7944], ["O", 0.3418, 0.1004, 0.7061], ["Nd", 0.2533, 0.1574, 0.7483], ["O", 0.5103, 0.274, 0.7605], ["O", 0.4875, 0.1982, 0.8565], ["O", 0.272, 0.3163, 0.8283], ["O", 0.8713, 0.6848, 0.6139], ["O", 0.7973, 0.3336, 0.8532], ["O", 0.211, 0.6847, 0.859], ["Nd", 0.3902, 0.481, 0.7], ["O", 0.5778, 0.4249, 0.7111], ["Ti", 0.0583, 0.562, 0.774], ["Nd", 0.4667, 0.2957, 0.8134], ["Nd", 0.0432, 0.1797, 0.8116], ["O", 0.9413, 0.3512, 0.7783], ["O", 0.8477, 0.886, 0.7987], ["O", 0.4467, 0.4493, 0.609], ["Ti", 0.5863, 0.4611, 0.7532], ["O", 0.346, 0.5201, 0.8754], ["O", 0.1279, 0.9289, 0.8589], ["Ti", 0.1606, 0.1547, 0.9442], ["Ti", 0.8591, 0.3467, 0.815], ["O", 0.0597, 0.1659, 0.7649], ["O", 0.392, 0.3596, 0.66], ["Nd", 0.641, 0.1326, 0.7612], ["O", 0.5402, 0.2102, 0.6649], ["O", 0.5785, 0.4308, 0.8959], ["O", 0.8494, 0.896, 0.6898], ["O", 0.704, 0.2773, 0.903], ["Nd", 0.2934, 0.5857, 0.8313], ["Ti", 0.001, 0.9502, 0.8768], ["Nd", 0.4535, 0.6645, 0.762], ["Nd", 0.8646, 0.2769, 0.938], ["O", 0.862, 0.168, 0.6159], ["O", 0.6708, 0.3763, 0.6119], ["O", 0.4414, 0.875, 0.6757], ["O", 0.7801, 0.0899, 0.8205], ["O", 0.1695, 0.2527, 0.7096], ["O", 0.1991, 0.8233, 0.6143], ["O", 0.0122, 0.3445, 0.8985], ["Nd", 0.1803, 0.2904, 0.8774], ["O", 0.5725, 0.7102, 0.915], ["O", 0.1905, 0.3808, 0.6115], ["O", 0.9404, 0.5357, 0.8114], ["O", 0.9873, 0.4556, 0.6147], ["O", 0.8319, 0.7986, 0.8826], ["O", 0.1597, 0.8148, 0.9617], ["Nd", 0.3664, 0.5192, 0.9334], ["O", 0.9748, 0.3385, 0.6642], ["O", 0.3626, 0.8594, 0.8138], ["O", 0.0964, 0.7518, 0.7793], ["O", 0.299, 0.1472, 0.9628], ["Nd", 0.5962, 0.6319, 0.8724], ["O", 0.0452, 0.3731, 0.834], ["Nd", 0.7927, 0.6568, 0.7049], ["O", 0.6428, 0.1978, 0.7165], ["Nd", 0.0203, 0.6507, 0.6421], ["O", 0.0592, 0.0393, 0.9107], ["O", 0.0073, 0.5059, 0.9621], ["O", 0.3943, 0.4332, 0.7468], ["Nd", 0.3625, 0.9904, 0.6461], ["O", 0.2246, 0.5797, 0.7839], ["Nd", 0.5234, 0.2859, 0.937], ["Ti", 0.2752, 0.8967, 0.7867], ["O", 0.502, 0.4681, 0.9609], ["O", 0.8154, 0.1091, 0.7352], ["Nd", 0.7422, 0.2808, 0.6426], ["O", 0.806, 0.5363, 0.666], ["O", 0.5732, 0.5212, 0.7892], ["O", 0.6508, 0.6857, 0.7376], ["O", 0.6745, 0.8697, 0.9641], ["Nd", 0.6468, 0.8702, 0.6646], ["Nd", 0.8534, 0.9354, 0.7468], ["Nd", 0.0021, 0.5238, 0.875], ["O", 0.6327, 0.9043, 0.775], ["Nd", 0.7568, 0.11, 0.874], ["O", 0.6652, 0.4839, 0.8434], ["Nd", 0.6472, 0.5628, 0.6356], ["Ti", 0.0097, 0.6642, 0.948], ["O", 0.9999, 0.0152, 0.9634], ["Ti", 0.2996, 0.3004, 0.6293], ["O", 0.5455, 0.0373, 0.617], ["O", 0.7809, 0.5529, 0.7567], ["O", 0.7732, 0.0517, 0.9188], ["O", 0.3621, 0.6606, 0.7204]]}, "structure_after_r2scan": {"lattice_angstrom": [[9.567, 5.524, 0.0], [-9.567, 5.524, 0.0], [0.0, 0.0, 48.651]], "sites_fractional": [["Ga", 0.994, 0.4938, 0.5791], ["Ga", 0.1704, 0.8339, 0.5778], ["Ga", 0.9985, 0.9998, 0.5712], ["Ga", 0.1648, 0.3413, 0.5749], ["Ga", 0.3322, 0.6681, 0.5705], ["Ga", 0.3323, 0.1643, 0.577], ["Ga", 0.4906, 0.4903, 0.5743], ["Ga", 0.6586, 0.8209, 0.5818], ["Ga", 0.5048, 0.0054, 0.5798], ["Ga", 0.6654, 0.3391, 0.5767], ["Ga", 0.835, 0.6673, 0.5775], ["Ga", 0.8291, 0.1661, 0.5784], ["N", 0.1619, 0.6622, 0.5638], ["N", 0.3356, 0.9998, 0.564], ["N", 0.1651, 0.1703, 0.5638], ["N", 0.331, 0.5022, 0.5612], ["N", 0.502, 0.8355, 0.5649], ["N", 0.4947, 0.3269, 0.562], ["N", 0.6629, 0.6612, 0.5644], ["N", 0.826, 0.9939, 0.566], ["N", 0.668, 0.1705, 0.5642], ["N", 0.8363, 0.5034, 0.5633], ["N", 0.0034, 0.8355, 0.5634], ["N", 0.9943, 0.33, 0.5632], ["Ga", 0.1639, 0.6654, 0.5233], ["Ga", 0.3345, 0.0002, 0.5241], ["Ga", 0.1682, 0.1683, 0.5229], ["Ga", 0.3334, 0.4998, 0.5217], ["Ga", 0.5024, 0.8359, 0.5238], ["Ga", 0.4999, 0.332, 0.5228], ["Ga", 0.6668, 0.6665, 0.5242], ["Ga", 0.8302, 0.9993, 0.524], ["Ga", 0.6666, 0.1676, 0.5242], ["Ga", 0.8338, 0.5003, 0.5238], ["Ga", 0.0004, 0.8319, 0.5231], ["Ga", 0.9982, 0.3332, 0.5236], ["N", 0.0, 0.5, 0.5102], ["N", 0.1667, 0.8333, 0.5102], ["N", 0.0, 0.0, 0.5102], ["N", 0.1667, 0.3333, 0.5102], ["N", 0.3333, 0.6667, 0.5102], ["N", 0.3333, 0.1667, 0.5102], ["N", 0.5, 0.5, 0.5102], ["N", 0.6667, 0.8333, 0.5102], ["N", 0.5, 0.0, 0.5102], ["N", 0.6667, 0.3333, 0.5102], ["N", 0.8333, 0.6667, 0.5102], ["N", 0.8333, 0.1667, 0.5102], ["Ga", 0.0, 0.5, 0.4699], ["Ga", 0.1667, 0.8333, 0.4699], ["Ga", 0.0, 0.0, 0.4699], ["Ga", 0.1667, 0.3333, 0.4699], ["Ga", 0.3333, 0.6667, 0.4699], ["Ga", 0.3333, 0.1667, 0.4699], ["Ga", 0.5, 0.5, 0.4699], ["Ga", 0.6667, 0.8333, 0.4699], ["Ga", 0.5, 0.0, 0.4699], ["Ga", 0.6667, 0.3333, 0.4699], ["Ga", 0.8333, 0.6667, 0.4699], ["Ga", 0.8333, 0.1667, 0.4699], ["N", 0.1667, 0.6667, 0.4568], ["N", 0.3333, 1.0, 0.4568], ["N", 0.1667, 0.1667, 0.4568], ["N", 0.3333, 0.5, 0.4568], ["N", 0.5, 0.8333, 0.4568], ["N", 0.5, 0.3333, 0.4568], ["N", 0.6667, 0.6667, 0.4568], ["N", 0.8333, 1.0, 0.4568], ["N", 0.6667, 0.1667, 0.4568], ["N", 0.8333, 0.5, 0.4568], ["N", 0.0, 0.8333, 0.4568], ["N", 1.0, 0.3333, 0.4568], ["Ga", 0.1667, 0.6667, 0.4166], ["Ga", 0.3333, 1.0, 0.4166], ["Ga", 0.1667, 0.1667, 0.4166], ["Ga", 0.3333, 0.5, 0.4166], ["Ga", 0.5, 0.8333, 0.4166], ["Ga", 0.5, 0.3333, 0.4166], ["Ga", 0.6667, 0.6667, 0.4166], ["Ga", 0.8333, 1.0, 0.4166], ["Ga", 0.6667, 0.1667, 0.4166], ["Ga", 0.8333, 0.5, 0.4166], ["Ga", 0.0, 0.8333, 0.4166], ["Ga", 1.0, 0.3333, 0.4166], ["N", 0.0, 0.5, 0.4034], ["N", 0.1667, 0.8333, 0.4034], ["N", 0.0, 0.0, 0.4034], ["N", 0.1667, 0.3333, 0.4034], ["N", 0.3333, 0.6667, 0.4034], ["N", 0.3333, 0.1667, 0.4034], ["N", 0.5, 0.5, 0.4034], ["N", 0.6667, 0.8333, 0.4034], ["N", 0.5, 0.0, 0.4034], ["N", 0.6667, 0.3333, 0.4034], ["N", 0.8333, 0.6667, 0.4034], ["N", 0.8333, 0.1667, 0.4034], ["Ga", 0.0, 0.5, 0.3632], ["Ga", 0.1667, 0.8333, 0.3632], ["Ga", 0.0, 0.0, 0.3632], ["Ga", 0.1667, 0.3333, 0.3632], ["Ga", 0.3333, 0.6667, 0.3632], ["Ga", 0.3333, 0.1667, 0.3632], ["Ga", 0.5, 0.5, 0.3632], ["Ga", 0.6667, 0.8333, 0.3632], ["Ga", 0.5, 0.0, 0.3632], ["Ga", 0.6667, 0.3333, 0.3632], ["Ga", 0.8333, 0.6667, 0.3632], ["Ga", 0.8333, 0.1667, 0.3632], ["N", 0.1667, 0.6667, 0.35], ["N", 0.3333, 1.0, 0.35], ["N", 0.1667, 0.1667, 0.35], ["N", 0.3333, 0.5, 0.35], ["N", 0.5, 0.8333, 0.35], ["N", 0.5, 0.3333, 0.35], ["N", 0.6667, 0.6667, 0.35], ["N", 0.8333, 1.0, 0.35], ["N", 0.6667, 0.1667, 0.35], ["N", 0.8333, 0.5, 0.35], ["N", 0.0, 0.8333, 0.35], ["N", 1.0, 0.3333, 0.35], ["H", 0.3333, 1.0, 0.3291], ["H", 0.1667, 0.1667, 0.3291], ["H", 0.3333, 0.5, 0.3291], ["H", 0.5, 0.8333, 0.3291], ["H", 0.6667, 0.6667, 0.3291], ["H", 0.6667, 0.1667, 0.3291], ["H", 0.8333, 0.5, 0.3291], ["H", 0.0, 0.8333, 0.3291], ["H", 1.0, 0.3333, 0.3291], ["Ga", 0.003, 0.5025, 0.0008], ["Ga", 0.1689, 0.8325, 0.9984], ["Ga", 0.003, 0.0011, 0.0012], ["Ga", 0.1692, 0.3322, 0.999], ["Ga", 0.3378, 0.6702, 0.9969], ["Ga", 0.3315, 0.1629, 0.0011], ["Ga", 0.5031, 0.4942, 0.9979], ["Ga", 0.6638, 0.834, 0.0008], ["Ga", 0.501, 0.0057, 0.9975], ["Ga", 0.6759, 0.3368, 0.9994], ["Ga", 0.8359, 0.6695, 0.9986], ["Ga", 0.8327, 0.1617, 0.0085], ["N", 0.1714, 0.6668, 0.0127], ["N", 0.3326, 0.9974, 0.0129], ["N", 0.1685, 0.1689, 0.0142], ["N", 0.3363, 0.5003, 0.0114], ["N", 0.4986, 0.8376, 0.0128], ["N", 0.5036, 0.3289, 0.0128], ["N", 0.6671, 0.6653, 0.012], ["N", 0.8356, 0.9973, 0.0151], ["N", 0.6684, 0.1673, 0.0139], ["N", 0.8374, 0.5049, 0.0135], ["N", 0.0028, 0.834, 0.013], ["N", 0.0018, 0.3329, 0.0127], ["Ga", 0.1688, 0.6679, 0.0526], ["Ga", 0.3329, 0.9989, 0.0528], ["Ga", 0.1672, 0.1673, 0.0536], ["Ga", 0.3346, 0.5011, 0.052], ["Ga", 0.4986, 0.8339, 0.0525], ["Ga", 0.5004, 0.3331, 0.0528], ["Ga", 0.6667, 0.6657, 0.0525], ["Ga", 0.8336, 0.9974, 0.0548], ["Ga", 0.6638, 0.1663, 0.054], ["Ga", 0.8336, 0.5012, 0.0531], ["Ga", 0.0007, 0.8326, 0.0529], ["Ga", 0.0027, 0.3356, 0.0539], ["N", 0.0, 0.5, 0.0665], ["N", 0.1667, 0.8333, 0.0665], ["N", 0.0, 0.0, 0.0665], ["N", 0.1667, 0.3333, 0.0665], ["N", 0.3333, 0.6667, 0.0665], ["N", 0.3333, 0.1667, 0.0665], ["N", 0.5, 0.5, 0.0665], ["N", 0.6667, 0.8333, 0.0665], ["N", 0.5, 0.0, 0.0665], ["N", 0.6667, 0.3333, 0.0665], ["N", 0.8333, 0.6667, 0.0665], ["N", 0.8333, 0.1667, 0.0665], ["Ga", 0.0, 0.5, 0.1068], ["Ga", 0.1667, 0.8333, 0.1068], ["Ga", 0.0, 0.0, 0.1068], ["Ga", 0.1667, 0.3333, 0.1068], ["Ga", 0.3333, 0.6667, 0.1068], ["Ga", 0.3333, 0.1667, 0.1068], ["Ga", 0.5, 0.5, 0.1068], ["Ga", 0.6667, 0.8333, 0.1068], ["Ga", 0.5, 0.0, 0.1068], ["Ga", 0.6667, 0.3333, 0.1068], ["Ga", 0.8333, 0.6667, 0.1068], ["Ga", 0.8333, 0.1667, 0.1068], ["N", 0.1667, 0.6667, 0.1199], ["N", 0.3333, 1.0, 0.1199], ["N", 0.1667, 0.1667, 0.1199], ["N", 0.3333, 0.5, 0.1199], ["N", 0.5, 0.8333, 0.1199], ["N", 0.5, 0.3333, 0.1199], ["N", 0.6667, 0.6667, 0.1199], ["N", 0.8333, 1.0, 0.1199], ["N", 0.6667, 0.1667, 0.1199], ["N", 0.8333, 0.5, 0.1199], ["N", 0.0, 0.8333, 0.1199], ["N", 1.0, 0.3333, 0.1199], ["Ga", 0.1667, 0.6667, 0.1602], ["Ga", 0.3333, 1.0, 0.1602], ["Ga", 0.1667, 0.1667, 0.1602], ["Ga", 0.3333, 0.5, 0.1602], ["Ga", 0.5, 0.8333, 0.1602], ["Ga", 0.5, 0.3333, 0.1602], ["Ga", 0.6667, 0.6667, 0.1602], ["Ga", 0.8333, 1.0, 0.1602], ["Ga", 0.6667, 0.1667, 0.1602], ["Ga", 0.8333, 0.5, 0.1602], ["Ga", 0.0, 0.8333, 0.1602], ["Ga", 1.0, 0.3333, 0.1602], ["N", 0.0, 0.5, 0.1733], ["N", 0.1667, 0.8333, 0.1733], ["N", 0.0, 0.0, 0.1733], ["N", 0.1667, 0.3333, 0.1733], ["N", 0.3333, 0.6667, 0.1733], ["N", 0.3333, 0.1667, 0.1733], ["N", 0.5, 0.5, 0.1733], ["N", 0.6667, 0.8333, 0.1733], ["N", 0.5, 0.0, 0.1733], ["N", 0.6667, 0.3333, 0.1733], ["N", 0.8333, 0.6667, 0.1733], ["N", 0.8333, 0.1667, 0.1733], ["Ga", 0.0, 0.5, 0.2135], ["Ga", 0.1667, 0.8333, 0.2135], ["Ga", 0.0, 0.0, 0.2135], ["Ga", 0.1667, 0.3333, 0.2135], ["Ga", 0.3333, 0.6667, 0.2135], ["Ga", 0.3333, 0.1667, 0.2135], ["Ga", 0.5, 0.5, 0.2135], ["Ga", 0.6667, 0.8333, 0.2135], ["Ga", 0.5, 0.0, 0.2135], ["Ga", 0.6667, 0.3333, 0.2135], ["Ga", 0.8333, 0.6667, 0.2135], ["Ga", 0.8333, 0.1667, 0.2135], ["N", 0.1667, 0.6667, 0.2267], ["N", 0.3333, 1.0, 0.2267], ["N", 0.1667, 0.1667, 0.2267], ["N", 0.3333, 0.5, 0.2267], ["N", 0.5, 0.8333, 0.2267], ["N", 0.5, 0.3333, 0.2267], ["N", 0.6667, 0.6667, 0.2267], ["N", 0.8333, 1.0, 0.2267], ["N", 0.6667, 0.1667, 0.2267], ["N", 0.8333, 0.5, 0.2267], ["N", 0.0, 0.8333, 0.2267], ["N", 1.0, 0.3333, 0.2267], ["H", 0.3333, 1.0, 0.2477], ["H", 0.1667, 0.1667, 0.2477], ["H", 0.3333, 0.5, 0.2477], ["H", 0.5, 0.8333, 0.2477], ["H", 0.6667, 0.6667, 0.2477], ["H", 0.6667, 0.1667, 0.2477], ["H", 0.8333, 0.5, 0.2477], ["H", 0.0, 0.8333, 0.2477], ["H", 1.0, 0.3333, 0.2477], ["Ti", 0.6302, 0.3368, 0.8717], ["Ti", 0.6805, 0.8958, 0.8132], ["O", 0.2983, 0.1502, 0.6145], ["O", 0.029, 0.5221, 0.7504], ["Nd", 0.53, 0.8914, 0.9334], ["O", 0.6302, 0.7776, 0.6182], ["O", 0.5699, 0.7521, 0.836], ["O", 0.0087, 0.9379, 0.7291], ["Nd", 0.8244, 0.8613, 0.9341], ["Nd", 0.054, 0.0242, 0.6849], ["Nd", 0.3444, 0.9158, 0.8593], ["O", 0.9814, 0.0751, 0.8583], ["Ti", 0.4874, 0.2328, 0.7006], ["Nd", 0.7742, 0.6103, 0.8018], ["Nd", 0.9907, 0.2977, 0.7405], ["O", 0.995, 0.6179, 0.9111], ["O", 0.3469, 0.9035, 0.7544], ["O", 0.8599, 0.6842, 0.9603], ["Ti", 0.008, 0.295, 0.6344], ["O", 0.128, 0.8484, 0.6726], ["O", 0.5558, 0.6361, 0.6745], ["O", 0.3616, 0.6797, 0.9595], ["O", 0.6563, 0.2546, 0.7986], ["O", 0.2926, 0.2793, 0.9184], ["Nd", 0.2717, 0.8361, 0.7076], ["O", 0.5267, 0.9517, 0.8865], ["O", 0.7074, 0.3392, 0.9627], ["O", 0.1566, 0.3117, 0.9607], ["O", 0.0834, 0.1808, 0.6446], ["O", 0.5109, 0.0468, 0.961], ["O", 0.2274, 0.0494, 0.7904], ["O", 0.3046, 0.0904, 0.7054], ["Nd", 0.2102, 0.1403, 0.7468], ["O", 0.4583, 0.2528, 0.762], ["O", 0.4781, 0.1872, 0.8575], ["O", 0.2681, 0.3028, 0.8313], ["O", 0.8513, 0.6928, 0.6144], ["O", 0.7868, 0.314, 0.8539], ["O", 0.2265, 0.6787, 0.8554], ["Nd", 0.3463, 0.4683, 0.7007], ["O", 0.5283, 0.4147, 0.7126], ["Ti", 0.0573, 0.5493, 0.7858], ["Nd", 0.4307, 0.2518, 0.8142], ["Nd", 0.0394, 0.1892, 0.8147], ["O", 0.9565, 0.3303, 0.7904], ["O", 0.8096, 0.8522, 0.7999], ["O", 0.4335, 0.4418, 0.6097], ["Ti", 0.5304, 0.4404, 0.7569], ["O", 0.3593, 0.5118, 0.8803], ["O", 0.1414, 0.9207, 0.8652], ["Ti", 0.1648, 0.1607, 0.9446], ["Ti", 0.8154, 0.3062, 0.8159], ["O", 0.0332, 0.1512, 0.768], ["O", 0.3574, 0.3473, 0.6615], ["Nd", 0.5853, 0.1, 0.761], ["O", 0.5191, 0.2126, 0.6646], ["O", 0.5782, 0.4237, 0.8977], ["O", 0.8186, 0.8794, 0.6818], ["O", 0.6904, 0.2621, 0.9034], ["Nd", 0.3147, 0.5563, 0.8344], ["Ti", 0.008, 0.9483, 0.8782], ["Nd", 0.4158, 0.6896, 0.7565], ["Nd", 0.859, 0.2893, 0.9357], ["O", 0.8414, 0.18, 0.6166], ["O", 0.6633, 0.3807, 0.6124], ["O", 0.433, 0.8939, 0.6747], ["O", 0.7746, 0.086, 0.8243], ["O", 0.1375, 0.2482, 0.7119], ["O", 0.1826, 0.8223, 0.6144], ["O", 0.0013, 0.3371, 0.898], ["Nd", 0.1674, 0.2854, 0.8796], ["O", 0.5851, 0.7125, 0.9171], ["O", 0.177, 0.382, 0.6121], ["O", 0.9059, 0.5041, 0.8141], ["O", 0.9842, 0.4721, 0.6166], ["O", 0.8386, 0.7997, 0.8858], ["O", 0.1549, 0.8055, 0.9608], ["Nd", 0.3805, 0.5198, 0.9325], ["O", 0.9549, 0.3398, 0.6649], ["O", 0.3813, 0.9394, 0.8126], ["O", 0.0808, 0.7344, 0.7896], ["O", 0.3018, 0.1476, 0.9632], ["Nd", 0.6073, 0.6269, 0.8759], ["O", 0.0804, 0.3822, 0.8427], ["Nd", 0.7324, 0.653, 0.7061], ["O", 0.5938, 0.1835, 0.7179], ["Nd", 0.9984, 0.6636, 0.6423], ["O", 0.0573, 0.0447, 0.9112], ["O", 0.0006, 0.5005, 0.9628], ["O", 0.3712, 0.4568, 0.7488], ["Nd", 0.3507, 0.9972, 0.6437], ["O", 0.2393, 0.5907, 0.7909], ["Nd", 0.5168, 0.2762, 0.937], ["Ti", 0.2489, 0.8973, 0.7875], ["O", 0.5026, 0.4598, 0.9611], ["O", 0.7797, 0.1079, 0.7419], ["Nd", 0.7339, 0.3007, 0.6467], ["O", 0.7823, 0.5284, 0.6657], ["O", 0.5356, 0.4798, 0.7945], ["O", 0.6246, 0.7343, 0.7344], ["O", 0.6803, 0.8744, 0.9651], ["Nd", 0.6174, 0.8554, 0.6618], ["Nd", 0.821, 0.9319, 0.7527], ["Nd", 0.0108, 0.5148, 0.8696], ["O", 0.5975, 0.8943, 0.7809], ["Nd", 0.7545, 0.1066, 0.8769], ["O", 0.6654, 0.4801, 0.8453], ["Nd", 0.6297, 0.5604, 0.6361], ["Ti", 0.004, 0.6547, 0.9466], ["O", 0.0039, 0.0189, 0.964], ["Ti", 0.2778, 0.2948, 0.6299], ["O", 0.5267, 0.0228, 0.6165], ["O", 0.7247, 0.5599, 0.7549], ["O", 0.7777, 0.0553, 0.9216], ["O", 0.3079, 0.6499, 0.7154]]}, "definitions": "The barrier for holes is the channel's valence edge less the insulator's, and that for electrons is the insulator's conduction edge less the channel's. By our own rule, the glass's valence edge passes over one filled level for every 20 anions, which in oxides usually puts it 0.2 to 0.7 eV under the highest, and with nitrogen can put it further. Its conduction edge passes over up to as many empty levels that are spread over fewer than ten atoms.", "run_times": ["r²SCAN and HSE06 on the channel's crystal in our DFT code (4 atoms): 11 s on 16 vCPUs (Intel Xeon).", "melt, quench and vibrations of the glass with PET-MAD, 6 runs (98 atoms): 2,067 to 2,386 s each on 4 vCPUs (AMD EPYC).", "r²SCAN relaxation of the glass in our DFT code, 6 runs (98 atoms): 191 to 723 s each on 16 vCPUs (AMD EPYC, Intel Xeon).", "levels of the glass in our DFT code, once with HSE06 and twice with dielectric-dependent PBE0, 6 runs (98 atoms): 285 to 993 s each on 16 vCPUs (AMD EPYC, Intel Xeon).", "melt and quench of the insulator on the channel with PET-MAD, 10 runs (283 atoms): 814 to 1,801 s each on 16 vCPUs (AMD EPYC, Intel Xeon).", "r²SCAN relaxation of the stack in our DFT code, 10 runs (373 atoms): 473 to 1,385 s each on 16 vCPUs (AMD EPYC, Intel Xeon)."]}